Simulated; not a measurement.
{"formula": "KPb2Cl5", "space_group": "P2_1/c", "property": "the elastic constants, and the bulk, shear and Young's moduli", "method": {"name": "small strains, starting from the crystal as relaxed in PBEsol", "program": "our DFT code", "run_in": "PBEsol", "as_run": ["Our DFT code strained the relaxed crystal, in PBEsol."], "in_general": "The cell is strained slightly along each independent direction, its atoms are relaxed, and the elastic constants are read from the stresses, in the ground state's own method and magnetic order. The moduli are Hill's means for a dense polycrystal at 0 K. They say how a perfect crystal gives at first, and nothing of when it yields or breaks. Our DFT code, VASP or ABINIT gives the forces and stresses, and our own scripts fit the constants to them. Outside our DFT code they also relax the atoms, and they correct VASP's stress for its cutoff."}, "notes": ["Our DFT code strained the relaxed crystal, in PBEsol."], "structure": {"cell": {"a": 8.773, "b": 7.854, "c": 12.451, "beta": 89.96}, "sites": [["K", "4e", 0.0089, 0.0461, 0.3292], ["Pb", "4e", 0.2469, 0.5684, 0.4939], ["Pb", "4e", 0.5061, 0.0111, 0.3235], ["Cl", "4e", 0.0402, 0.174, 0.0867], ["Cl", "4e", 0.2669, 0.6915, 0.7201], ["Cl", "4e", 0.275, 0.1588, 0.8136], ["Cl", "4e", 0.2771, 0.5423, 0.9982], ["Cl", "4e", 0.4573, 0.165, 0.1006]], "relaxed_in": "PBEsol", "starting_structure": "a measured one from the Crystallography Open Database"}, "values": {"bulk_modulus_in_GPa": 26, "shear_modulus_in_GPa": 12, "Young's_modulus_in_GPa": 31}, "notes_on_the_results": {"notes": ["Elastic constants in GPa (atoms relaxed under strains of about 1%, x along a and y in the plane of a and b): C₁₁ = 44.3, C₁₂ = 20.6, C₁₃ = 20.7, C₂₂ = 37.0, C₂₃ = 16.4, C₃₃ = 37.8, C₄₄ = 12.3, C₅₅ = 11.9, C₆₆ = 14.6, C₁₅ = 0.5, C₂₅ = 0.1, C₃₅ = 0.3, C₄₆ = 0.0.", "A polycrystal, by Hill's mean: bulk modulus 25.8 GPa, shear modulus 11.7 GPa, Young's modulus 30.6 GPa, Poisson's ratio 0.30."]}, "run_times": {"this_calculation": ["Our DFT code, PBEsol relaxation in a fixed cell for the elastic constants, 9 runs (32 atoms, 24 k-points): from 8 s (1 step) to 88 s (5 steps) on 16 vCPUs, summing to 9.7 min."]}}